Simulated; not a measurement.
{"formula": "MgNiBi", "space_group": "P4/nmm", "property": "relaxed structure and formation energy", "method": {"name": "r²SCAN", "program": "dft", "known_error": "On compounds other than oxides and halides in our tests, it missed measured formation enthalpies by 0.06 eV per atom and volumes by 1.6% on average. Its competing phases and elements may have used any of our builds. Put on one zero, their energies agreed within 0.13 meV per atom in nine of ten, but about one magnetic run in fifty ended in another state."}, "notes": ["A learned potential took the relaxation's first steps, and DFT finished it. No distortion of lower symmetry was looked for, except any that an order of spins or orbitals brings, so the crystal may be unstable against one.", "The values with spin–orbit coupling rest on a further run, with no atom moved. All the others leave it out. In our tests on four compounds of Pb, formation energies lay 0.12 eV per atom below measured enthalpies on average without the coupling, and 0.03 below with it.", "The hull is built from a list of measured and predicted phases of these elements, in the same method. Most of those were relaxed by a learned potential and then loosely by DFT, which in a few left the potential's cell as it was.", "In our tests the cohesive energies of 22 transition metals missed by 0.4 eV per atom on average, and a compound carries its elements' errors in proportion.", "Without spin–orbit coupling, which lowers free atoms of Tl, Pb, Bi and Po, the cohesive energy is too high.", "The states at the Fermi level are averaged over about 0.1 eV.", "The formation energy is relative to hcp Mg, ferromagnetic fcc Ni and rhombohedral Bi."], "values": {"formation_energy_eV_per_atom": -0.161, "energy_above_hull_meV_per_atom": 49, "cohesive_energy_eV_per_atom": 3.04, "band_gap_eV": 0.0, "states_at_fermi_level_per_eV_per_atom": 0.46, "unenhanced_sommerfeld_coefficient_mJ_per_K2_per_mol_of_atoms": 1.08, "density_g_per_cm3": 8.22, "volume_Å3_per_atom": 19.66, "magnetic_order": "none", "formation_energy_with_spin_orbit_eV_per_atom": -0.13, "band_gap_with_spin_orbit_eV": 0.0, "states_at_fermi_level_with_spin_orbit_per_eV_per_atom": 0.48, "dimensions_of_bonding": 3, "is_polar": false, "nearest_neighbours_Å": {"Mg–Ni": 2.67, "Ni–Bi": 2.73}, "neighbours": {"Mg": "4 Ni at 2.67 Å and 5 Bi (1 at 3.04 and 4 at 3.07 Å) [1 more Bi at 3.22 Å]", "Ni": "4 Mg at 2.67 Å, 4 Bi at 2.73 Å and 4 Ni at 3.07 Å [distorted cuboctahedron]", "Bi": "4 Ni at 2.73 Å and 5 Mg (1 at 3.04 and 4 at 3.07 Å) [1 more Mg at 3.22 Å]"}, "lowest_mixture_of_other_formulas": [{"formula": "MgNi2Bi4", "space_group": "Cmcm", "share_of_atoms": 0.389, "formation_energy_eV_per_atom": -0.11, "structure_is_from": "OQMD"}, {"formula": "MgNi2", "space_group": "P6_3/mmc", "share_of_atoms": 0.333, "formation_energy_eV_per_atom": -0.167, "structure_is_from": "the Materials Project"}, {"formula": "Mg3Bi2", "space_group": "Ia-3", "share_of_atoms": 0.278, "formation_energy_eV_per_atom": -0.324, "structure_is_from": "the Materials Project"}], "energy_above_that_mixture_meV_per_atom": 28}, "structure": {"origin_choice": 2, "cell": {"a": 4.34, "c": 6.262}, "sites": [["Mg", "2c", 0.25, 0.25, 0.2495], ["Ni", "2a", 0.75, 0.25, 0], ["Bi", "2c", 0.25, 0.25, 0.7353]], "relaxed_in": "r²SCAN", "before_relaxation": {"source": "a calculated one from the Alexandria database", "space_group": "P4/nmm", "origin_choice": 2, "cell": {"a": 4.391, "c": 6.318}, "sites": [["Mg", "2c", 0.25, 0.25, 0.2461], ["Ni", "2a", 0.75, 0.25, 0], ["Bi", "2c", 0.25, 0.25, 0.7324]]}}, "notes_on_the_results": {"notes": ["The crystal lies 49 meV per atom above another structure of this formula, one from the Materials Project in space group F-43m. That structure has a formation energy of −0.210 eV per atom and 19.8 Å³ per atom, and is listed with 3 atoms in its primitive cell. On its own mesh of k-points, that structure's gap is zero in r²SCAN. The Materials Project or the COD lists a sample in that space group.", "No lower state came from starting with parallel or opposed spins."]}, "run_times": {"relaxation_and_ground_state": ["The learned potential PET-OMat, first guess at the structure, which DFT may not use (6 atoms): 7 s on 4 vCPUs (Intel Xeon).", "r²SCAN single point, 10 runs: from 8 s to 26 s (both of those: 6 atoms, 256 k-points, spin-polarised, light settings) on 4 vCPUs (Intel Xeon), summing to 2.5 min.", "r²SCAN single point (12 atoms, 128 k-points, spin-polarised, light settings): 7 s on 16 vCPUs (AMD EPYC).", "r²SCAN relaxation (6 atoms, 288 k-points, 5 steps): 26 s on 4 vCPUs (Intel Xeon).", "r²SCAN single point with band energies (6 atoms, 392 k-points, bands at 186 k-points): 25 s on 4 vCPUs (Intel Xeon).", "r²SCAN single point with density of states (6 atoms, 245 k-points, 1,960-point k-mesh for the density of states): 22 s on 4 vCPUs (Intel Xeon).", "r²SCAN+SOC single point with density of states (6 atoms, 245 k-points, 1,960-point k-mesh for the density of states): 21 s on 16 vCPUs (Intel Xeon).", "Together these used 23 vCPU-minutes."]}}